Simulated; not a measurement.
{"formula": "Co4Al3Si", "space_group": "P4/mmm", "property": "relaxed structure and formation energy", "method": {"name": "r²SCAN", "program": "dft", "known_error": "On magnetic metals in our tests, it missed measured formation enthalpies by 0.08 eV per atom and volumes by 2% on average. Its competing phases and elements may have used one too. Put on one zero, their energies agreed within 0.13 meV per atom in nine of ten, but about one magnetic run in fifty ended in another state."}, "notes": ["A learned potential took the relaxation's first steps, and DFT finished it. No distortion of lower symmetry was looked for, except any that an order of spins or orbitals brings, so the crystal may be unstable against one.", "The hull is built from a list of measured and predicted phases of these elements, in the same method. Most of those were relaxed by a learned potential and then loosely by DFT, which in a few left the potential's cell as it was.", "In our tests the cohesive energies of 22 transition metals missed by 0.4 eV per atom on average, and a compound carries its elements' errors in proportion.", "The states at the Fermi level are averaged over about 0.1 eV.", "A label such as Co1 counts that element's sites, in the structure's order.", "The formation energy is relative to ferromagnetic fcc Co (lower in r²SCAN than its usual form), fcc Al and diamond Si.", "Our list of phases has no other structure of this formula, so none was compared.", "r²SCAN puts the magnetic metals Cr, Fe and Co too low in energy beside many of their compounds, so one that has been made can seem unstable, most of all where that element is among its competing phases. In our tests, the formation energies of CoSb, Co₂P, Zr₂Co, HfCo₂, FeGe, FeSi and Cr₃Si lay about 0.1 to 0.2 eV per atom above measured ones, but those of Pt's alloys with Cr or Fe (CrPt₃, FePt, FePt₃ and Fe₃Pt) lay about as far below.", "r²SCAN can give a metal moments that are too large, or that the real one lacks, and can choose the wrong order."], "structure": {"cell": {"a": 2.798, "c": 11.334}, "sites": [["Co", "2g", 0, 0, 0.1271], ["Co", "2g", 0, 0, 0.3852], ["Al", "1c", 0.5, 0.5, 0], ["Al", "2h", 0.5, 0.5, 0.2524], ["Si", "1d", 0.5, 0.5, 0.5]], "relaxed_in": "r²SCAN", "before_relaxation": {"source": "a calculated one from the Alexandria database", "space_group": "P4/mmm", "cell": {"a": 2.83, "c": 11.385}, "sites": [["Co", "2g", 0, 0, 0.1274], ["Co", "2g", 0, 0, 0.3854], ["Al", "1c", 0.5, 0.5, 0], ["Al", "2h", 0.5, 0.5, 0.2519], ["Si", "1d", 0.5, 0.5, 0.5]]}}, "values": {"formation_energy_eV_per_atom": -0.52, "energy_above_hull_meV_per_atom": 13, "cohesive_energy_eV_per_atom": 4.81, "band_gap_eV": 0.0, "states_at_fermi_level_per_eV_per_atom": 0.29, "unenhanced_sommerfeld_coefficient_mJ_per_K2_per_mol_of_atoms": 0.69, "density_g_per_cm3": 6.45, "volume_Å3_per_atom": 11.09, "magnetic_order": "ferromagnetic", "kind_of_order_is_decided_in_this_method": true, "net_moment_μB_per_formula_unit": 1.57, "dimensions_of_bonding": 3, "is_polar": false, "nearest_neighbours_Å": {"Co–Si": 2.37, "Co–Al": 2.44}, "neighbours": {"Co1": "8 Al (4 at 2.44 and 4 at 2.45 Å) and 6 Co (4 at 2.80, 1 at 2.88 and 1 at 2.93 Å)", "Co2": "4 Si at 2.37 Å, 4 Al at 2.49 Å and 5 Co (1 at 2.60 and 4 at 2.80 Å)", "Al1": "8 Co at 2.45 Å and 6 Al (4 at 2.80 and 2 at 2.86 Å)", "Al2": "8 Co (4 at 2.44 and 4 at 2.49 Å), 5 Al (4 at 2.80 and 1 at 2.86 Å) and 1 Si at 2.81 Å", "Si": "8 Co at 2.37 Å, 4 Si at 2.80 Å and 2 Al at 2.81 Å"}, "lowest_mixture_of_other_formulas": [{"formula": "Co6Al5Si", "space_group": "Cmmm", "share_of_atoms": 0.75, "formation_energy_eV_per_atom": -0.538, "structure_is_from": "Alexandria"}, {"formula": "Co2AlSi", "space_group": "Fm-3m", "share_of_atoms": 0.25, "formation_energy_eV_per_atom": -0.517, "structure_is_by_analogy": true}], "energy_above_that_mixture_meV_per_atom": 13}, "notes_on_the_results": {"notes": ["The relaxed crystal is itself among the listed phases, one from Alexandria."]}, "run_times": {"relaxation_and_ground_state": ["The learned potential PET-OMat, first guess at the structure, which DFT may not use (8 atoms): 9 s on 4 vCPUs (Intel Xeon).", "r²SCAN single point, 27 runs: from 5 s (8 atoms, 98 k-points, spin-polarised) to 87 s (16 atoms, 588 k-points, spin-polarised) on 4 vCPUs, summing to 11 min.", "r²SCAN single point (16 atoms, 256 k-points, spin-polarised, light settings): 6 s on 16 vCPUs (AMD EPYC).", "r²SCAN relaxation, 2 runs (8 atoms, 400 k-points, spin-polarised): 13 s (5 steps) and 41 s (6 steps) on 4 vCPUs.", "r²SCAN relaxation (16 atoms, 200 k-points, spin-polarised, 6 steps): 10 s on 16 vCPUs (AMD EPYC).", "r²SCAN single point, 3 runs (spin-polarised, light settings): from 25 s (8 atoms, 484 k-points) to 5.8 min (16 atoms, 256 k-points) on 4 vCPUs (Intel Xeon), summing to 7.6 min.", "r²SCAN single point (16 atoms, 256 k-points, spin-polarised, light settings): 90 s on 16 vCPUs (AMD EPYC).", "r²SCAN single point with band energies (8 atoms, 1,176 k-points, bands at 241 k-points, spin-polarised): 40 s on 4 vCPUs (Intel Xeon 6975P-C).", "Together these used 1.8 vCPU-hours."]}}